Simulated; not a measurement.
{"property": "binding of a point defect to a dislocation", "host": "GaAs", "host_structure": "zinc-blende", "dislocation": "Frank partial of vacancy type", "burgers_vector": "1/3⟨111⟩, 3.27 Å long", "line": "⟨110⟩", "fault_plane": "{111}", "core": "As core", "form": "a bonding that the learned potential proposed, split or spread over 10 Å", "defect": "Ni in place of Ga", "series": ["Substitutes for Ga, and its vacancy, at the Frank partial of vacancy type (As core) in GaAs, by defect", "Ni in place of Ga at the dislocations of GaAs, by dislocation"], "definition": "The defect's energy in the perfect crystal less that at its best place found at the core, each over the same cell without it, so that a positive value means attraction. The defect is defined by the atoms added and removed, and may take any shape. The main value has the Fermi level 58% of the way up each method's own gap, which is about as near to the middle as the clean cores stay neutral in both r²SCAN and HSE06, and on each side the charge that HSE06 makes stable there, among those found. The cores' own bands keep their filling.", "cell": "A periodic cell of 616 atoms, 16.0 Å long along the line, has two straight dislocations of opposite sign, joined by a ribbon of intrinsic stacking fault. Each lies 18 Å from the nearest other, and the cell was strained to cancel its mean stress, except along the line. The two cores are chemically unlike, and can carry opposite charges, which shifts each one's electrostatic potential. One dislocation takes the defect.", "method": "Plane-wave PAW DFT in our DFT code, at 0 K, with no vibrations or spin–orbit coupling. Every run has a cutoff of 330 eV (the middle of its fade, and below the program's default for many elements), with our DFT code's larger frozen core for As, and Gaussian smearing of 0.01 eV. r²SCAN relaxed the structures, at its own lattice. The values in HSE06 and a dielectric-dependent r²SCAN hybrid (8.6% exact exchange, which is 1/ε∞ in r²SCAN) are single points on those. Each supercell's energy follows our DFT code's search for lower electronic states, magnetic ones included. The reference is a perfect supercell of 576 atoms with the same length along the line. Forces are under 0.02 eV/Å, at the k-point (¼, ¼, ¼). Charged cells have Kumagai and Oba's correction, with r²SCAN's static permittivity (a mean of 13.7), and the two cells are aligned by the potential at the atoms farthest from the cores. A charge counts only where our own test finds its carriers bound to the defect, and not spread through the cell or along a core. A carrier that only a hybrid's own relaxation would trap is missed.", "search": "At the core the learned potential PET-OMat made 63 relaxations, from unlike sites and from random leaps. At each charge of the main search another learned potential relaxed 43 starts. DFT relaxed 43 structures: the lowest of those and some sites picked for their strain or bonding, and at other charges its own lowest and some with a bond opened, and some in or beside the form in which the clean core traps a pair of carriers. The perfect crystal was searched likewise, with 4 in DFT. At the charge −1 at the core, HSE06 was also run on a structure of higher spin (4 As at 2.41–2.56 Å, 4.0 Å from the core's middle), which in r²SCAN has 2 μB and lies 0.28 eV above the best. Each hybrid that ran at that charge takes the lower of the two, which in HSE06 is that structure.", "known_errors": "This kind of calculation missed its small check against measurements. In Si, r²SCAN binds neutral O 44% and neutral B 90% more strongly than measured, and neutral Au 53% more weakly, though measurements average over sites. A weaker check of sites, mostly against images of nitride alloys, passed with 9 of 10: in eight cases in GaN, AlN and diamond (four from one experiment) r²SCAN puts the solute on the observed side of the core, as its size alone would, and in GaN it picks the dislocation that gathers more Al, but not the one that gathers more Mg. Binding energies in other hosts, and the charge levels, are unchecked. In 15 repeats, a cell with 1.8 times the atoms changed r²SCAN's binding by 0.025 eV (3%) on average, and by up to 0.08 eV (20%) for a charged dopant in GaAs. In 5, a longer line changed it by 0.016 eV (1%) on average. In 29 random cases, two searches from different seeds, one twice as wide and neither with exchanges of atoms, gave main values within 0.05 eV in 25. For a vacancy and an interstitial in SiC they differed by 0.6 and 0.7 eV (19 and 66%). In 6 cases the energy at some charge differed by over 0.1 eV, so the other charges and the levels are less sure. On 67 bindings in 14 semiconductors, r²SCAN in VASP differed by 0.024 eV (2%) on average, and at most by 0.18 eV (43%), for Cu in InP. That leaves out five in which VASP ended in another spin state, and those in which it gave no value. In 58 tests of r²SCAN, PBEsol and RPBE on small cells, these settings gave forces within 0.5% of those at 600 eV with the default cores.", "doubts": ["Some of these results are doubtful; see the notes after them."], "charge": {"at_the_core": 0, "in_the_perfect_crystal": -1}, "binding_energy_eV": {"r²SCAN": 1.0, "HSE06": 0.97, "dielectric-dependent r²SCAN hybrid": 0.86}, "agreement": "All find attraction. They span 0.14 eV, or 15% of their mean size.", "by_charge": {"+2": {"r²SCAN at the core": "4 As at 2.26–2.50 Å, 1.0 μB, but not stable while the clean core is neutral, so the core itself may hold these carriers", "r²SCAN in the perfect crystal": "not calculated"}, "+1": {"r²SCAN at the core": "4 As at 2.35–2.47 Å, 2.0 μB, but not stable while the clean core is neutral, so the core itself may hold these carriers", "r²SCAN in the perfect crystal": "leaves holes in a band"}, "0": {"r²SCAN at the core": "4 As at 2.27–2.46 Å, 1.0 μB", "r²SCAN in the perfect crystal": "4 As at 2.35 Å, 3.0 μB", "binding_eV": {"r²SCAN": 1.26, "HSE06": 1.65}}, "−1": {"r²SCAN at the core": "5 As at 2.33–2.63 Å, 0.0 μB", "r²SCAN in the perfect crystal": "4 As at 2.35–2.37 Å, 2.0 μB", "binding_eV": {"r²SCAN": 0.7, "HSE06": 0.53}}, "−2": {"r²SCAN at the core": "4 As at 2.39–2.54 Å, 1.0 μB, but not stable while the clean core is neutral, so the core itself may hold these carriers", "r²SCAN in the perfect crystal": "4 As at 2.32–2.35 Å, 1.0 μB, and metastable, as freeing carriers to a band gains 0.08 eV"}}, "charge_levels": {"about": "Transitions between the charges that count, in eV above the perfect crystal's valence edge, so with no shallow, hydrogen-like ones. HSE06 has only the charges that r²SCAN makes stable, or nearly so, in or near its gap, at the core or in the crystal. The core's are given only within the window in which the clean core stays neutral, as judged by the clean array's bands and by opening or forming a bond to trap two carriers, with like trials of one. Here it's narrowed by a deeper trap, which separate runs found by relaxing a guest's charged form without the guest.", "r²SCAN": {"crystal's_gap": 0.96, "in_the_perfect_crystal": {"0/−1": 0.29}, "window": [0.5, 0.77], "at_the_core": "none found", "binding_eV_with_the_Fermi_level_at_the_window's_ends": [1.06, 0.79]}, "HSE06": {"crystal's_gap": 1.36, "in_the_perfect_crystal": {"0/−1": 0.11, "−1/−2": 1.26}, "window": [0.74, 1.06], "at_the_core": "none found", "binding_eV_with_the_Fermi_level_at_the_window's_ends": [1.03, 0.7]}}, "by_place": {"about": "r²SCAN's binding at each unlike place that it relaxed, with the charge 0 there and in the perfect crystal. It leaves out 1 where the defect didn't hold that charge or the other dislocation changed, which may be lower.", "columns": ["x from the core's middle (Å)", "y", "the clean site's volume (% over the crystal's)", "nearest atoms", "binding (eV)"], "rows": [[-2.0, 5.0, -2.4, "4 As at 2.27–2.46 Å, with 1 μB, for 3 in the crystal", 1.26], [-0.6, 0.5, 2.6, "4 As at 2.35–2.44 Å, with 1 μB, for 3 in the crystal", 1.25], [-1.6, 3.4, 5.7, "4 As at 2.29–2.37 Å, with 1 μB, for 3 in the crystal", 0.96], [-3.1, -2.7, 16.5, "4 As at 2.36–2.41 Å, with 1 μB, for 3 in the crystal", 0.87], [-0.5, 0.2, 8.0, "4 As at 2.32–2.40 Å, with 1 μB, for 3 in the crystal", 0.87], [-0.7, 1.7, 2.6, "4 As at 2.24–2.59 Å, with 1 μB, for 3 in the crystal", 0.8], [1.2, -3.6, 5.2, "4 As at 2.27–2.34 Å, with 1 μB, for 3 in the crystal", 0.71], [1.3, 5.6, -1.8, "4 As at 2.32–2.35 Å, with 1 μB, for 3 in the crystal", 0.69], [1.1, -3.7, 2.2, "4 As at 2.29–2.36 Å, with 1 μB, for 3 in the crystal", 0.65], [2.3, 2.5, -2.5, "4 As at 2.33–2.40 Å, with 1 μB, for 3 in the crystal", 0.61], [-0.5, 0.4, 8.1, "4 As at 2.32–2.43 Å, with 1 μB, for 3 in the crystal", 0.58], [-0.9, 1.8, 8.1, "4 As at 2.26–2.51 Å, with 1 μB, for 3 in the crystal", 0.47], [-0.7, 1.6, 8.1, "4 As at 2.33–2.50 Å, with 1 μB, for 3 in the crystal", 0.43], [3.3, -0.7, -5.8, "4 As at 2.32–2.36 Å, with 1 μB, for 3 in the crystal", 0.34], [10.6, 9.0, -0.2, "4 As at 2.34–2.35 Å", 0.01, "between the dislocations"]]}, "structures_in_r²SCAN": {"about": "Of the main states. Atoms are given in Å from the guest, with z along the line, and at the core y normal to {111}. The crystal's nearest neighbours are 2.45 Å apart. A Löwdin charge depends on its basis, and suits only a comparison of the two places.", "clean_core": {"period_ang": 8.02, "in_8.02_ang_of_line": {"rings_of_3_4_5_or_7_atoms": {"5": 7, "7": 7}, "atoms_without_their_four_usual_neighbours": {"As bonded to 1 As and 2 Ga": 1, "As bonded to 1 As and 3 Ga": 5, "As bonded to 3 Ga": 1}}, "shortest_and_longest_bonds_ang": {"Ga–As": [2.4, 2.64], "As–As": [2.52, 2.53]}, "least_and_greatest_bond_angle_deg": [88, 135]}, "at_the_core": {"ang_from_the_core's_middle": 5.4, "side": "away from the extra half-plane (stretched)", "clean_site's_Voronoi_volume_percent_over_the_crystal's": -2.4, "clean_site's_neighbours": {"As": 4}, "electron's_potential_energy_at_the_clean_site_over_the_far_atoms'_eV": 0.05, "nearest_atoms": "4 As at 2.27–2.46 Å", "ang_off_its_site": 0.29, "host_atoms_that_moved_over_0.3_bonds": 4, "Lowdin_charge_e": 0.6, "moment_added_to_the_cell_muB": 1.0, "guest's_Hirshfeld_moment_muB": 0.63, "atoms": ["Ni 0.00 0.00 0.00", "As 1.22 -0.62 1.80", "As 0.94 0.18 -2.14", "As 0.25 2.30 0.36", "As -1.82 -1.63 0.30", "Ga -0.97 2.99 -1.59", "Ga -3.09 -0.89 -1.64", "As 2.02 -2.90 0.81", "Ga 3.35 0.70 -1.76", "Ga -0.98 2.90 2.34", "As -3.13 1.66 -1.66", "Ga -3.16 -0.85 2.24", "Ga 3.37 0.55 2.26", "Ga 0.18 -0.44 4.07", "Ga 0.54 -1.52 -3.83", "As 0.36 2.25 -3.49", "As -3.18 1.68 2.33", "Ga 2.29 3.69 0.35"]}, "in_the_perfect_crystal": {"nearest_atoms": "4 As at 2.35–2.37 Å", "ang_off_its_site": 0.1, "host_atoms_that_moved_over_0.3_bonds": 0, "Lowdin_charge_e": 0.81, "moment_added_to_the_cell_muB": 2.0, "guest's_Hirshfeld_moment_muB": 1.25, "charge_correction_eV": 0.05, "atoms": ["Ni 0.00 0.00 0.00", "As 1.12 -0.80 1.90", "As -0.07 2.36 -0.14", "As -2.25 -0.73 -0.14", "As 1.03 -0.73 -2.01", "Ga 0.00 0.00 3.91", "Ga -1.17 3.26 1.85", "Ga 3.42 0.00 1.94", "Ga -3.47 0.01 1.85", "Ga 2.21 3.26 -0.10", "Ga 1.14 -3.23 1.94", "Ga -2.34 -3.18 -0.10", "Ga 3.36 0.01 -2.08", "Ga 1.11 -3.18 -2.08", "Ga -0.03 0.01 -4.07", "Ga -3.50 0.01 -2.08", "Ga -1.19 3.29 -2.08"]}}, "notes_on_the_results": {"doubts": ["With the guest replaced by Ga again, the dislocation relaxed up to 0.13 eV below the clean cell in r²SCAN. In every method such a fall is taken off the binding of each state whose core has changed in that way, which for the main one is 0.13 eV in r²SCAN, 0.16 eV in HSE06 and 0.14 eV in the dielectric-dependent r²SCAN hybrid. A state that is only about halfway there is unsure by the whole fall, and a level includes any difference between its two charges' falls.", "Atoms over two bonds from the defect moved by up to 1.1 Å, so the core has shifted or been rebuilt, and the value holds for one defect in each 16 Å of line."]}, "run_times": ["r²SCAN relaxation of the host alone in the dipole's cell, with a search for lower electronic states, in our DFT code (616 atoms): 56 s on one H200.", "a search of a defect's sites and shapes, with the learned potential PET-OMat, 2 runs (576 to 616 atoms): 169 to 356 s each on 16 vCPUs (AMD EPYC).", "r²SCAN relaxation of the defect in the dipole's cell, with a search for lower electronic states, in our DFT code, 43 runs (616 atoms): 102 to 342 s each on one H100.", "relaxations with a learned potential, and not DFT, 9 runs (576 to 616 atoms): 4 to 11 s each on one shared H100.", "r²SCAN relaxation of the host after the guest has left, in the dipole's cell, with a search for lower electronic states, in our DFT code, 7 runs (616 atoms): 60 to 89 s each on one H100.", "HSE06 single point of the defect in the dipole's cell, with a search for lower electronic states, in our DFT code, 5 runs (616 atoms): 239 to 743 s each on one H100.", "HSE06 single point of the host alone in the dipole's cell, with a search for lower electronic states, in our DFT code (616 atoms): 108 s on one H200.", "HSE06 single point of the host after the guest has left, in the dipole's cell, with a search for lower electronic states, in our DFT code (616 atoms): 114 s on one H100.", "r²SCAN relaxation of carriers that the clean core traps, in the dipole's cell, with a search for lower electronic states, in our DFT code, 2 runs (616 atoms): 76 to 83 s each on one H200.", "HSE06 single point of carriers that the clean core traps, in the dipole's cell, with a search for lower electronic states, in our DFT code (616 atoms): 102 s on one H200.", "r²SCAN relaxation of carriers that the clean core traps, in the dipole's cell, with a search for lower electronic states, in our DFT code, 6 runs (616 atoms): 65 to 167 s each on one H100.", "HSE06 single point of carriers that the clean core traps, in the dipole's cell, with a search for lower electronic states, in our DFT code, 2 runs (616 atoms): 119 to 142 s each on one H100.", "dielectric-dependent r²SCAN hybrid single point of the defect in the dipole's cell, with a search for lower electronic states, in our DFT code (616 atoms): 281 s on one H100.", "dielectric-dependent r²SCAN hybrid single point of the host alone in the dipole's cell, with a search for lower electronic states, in our DFT code (616 atoms): 134 s on one H200.", "dielectric-dependent r²SCAN hybrid single point of the host after the guest has left, in the dipole's cell, with a search for lower electronic states, in our DFT code (616 atoms): 150 s on one H100.", "r²SCAN relaxation of the host alone in the perfect supercell, with a search for lower electronic states, in our DFT code (576 atoms): 41 s on one H100.", "r²SCAN relaxation of the defect in the perfect supercell, with a search for lower electronic states, in our DFT code, 4 runs (576 atoms): 97 to 126 s each on one H100.", "HSE06 single point of the defect in the perfect supercell, with a search for lower electronic states, in our DFT code, 3 runs (576 atoms): 352 to 444 s each on one H100.", "HSE06 single point of the host alone in the perfect supercell, with a search for lower electronic states, in our DFT code (576 atoms): 87 s on one H200.", "dielectric-dependent r²SCAN hybrid single point of the defect in the perfect supercell, with a search for lower electronic states, in our DFT code (576 atoms): 342 s on one H100.", "dielectric-dependent r²SCAN hybrid single point of the host alone in the perfect supercell, with a search for lower electronic states, in our DFT code (576 atoms): 114 s on one H200."]}